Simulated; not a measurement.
{"material": "amorphous SiO₂/largely crystalline HfO₂ with an oxide layer of 75% In and 25% Ho", "family": "dipole layers between amorphous silica and largely crystalline hafnia", "design": {"dopant": "Ho", "codopant": "In", "share": 75}, "added_cations_1e14_per_cm2": {"Ho": 1.81, "In": 5.44}, "method": "Learned potentials made this structure. NEP89 quenched the two films, and PET-MAD relaxed them, and then, with every mass set to 25 u, melted the middle of the stack at 5000 K, held it at 3200 K for 4.5 ps, cooled it to 1400 K in 9 ps and then to 100 K, and relaxed it. r²SCAN in our DFT code at 500 eV (PAW, Γ point, dipole correction) then relaxed it for up to 12 steps, towards 0.12 eV/Å. Atoms tagged 0 stayed where the potentials put them, and those tagged 2 moved as one body. The undoped stacks' and crystalline oxides' values were calculated beforehand in our DFT code, with the same PAW files. A threshold shift is the vacuum step of a blank, which is the same stack with a layer of HfO₂, less this stack's. The learned potential is poor for open 4f shells, so it melted Y in place of Ho, and only the DFT relaxation tells the two apart. There Ho is trivalent, with its 4f electrons held in the core, so their levels are left out of the gap.", "check_against_measurements": "This method missed its check: for six elements, differences between mean shifts were 0.32 V off, where 0.25 was allowed and predicting no change gives 0.44. That supports a large change's direction, and not its size. The other quantities are unchecked. No measured shift was compared for Ho. No measured shift was compared for In.", "limits": "There is no silicon channel, gate metal or fixed charge, and the layer was put at the interface by hand. The potentials have no explicit long-range electrostatics. PET-MAD's energies favour large dipoles more than r²SCAN's do, so it probably exaggerates differences between layers. The slab's free faces can set its gap. The melt's height is fixed by an assumed volume for each oxide, which the added thickness mostly repeats.", "note": "This is one small glass. Its step scatters from glass to glass by 0.6 to 1.2 V, depending on the layer, so only the mean of many is a prediction. A state's shares are as our DFT code divides it among the atoms, and another division would give other shares.", "caution": "Some of these results are doubtful; see the notes after them.", "zero_of_the_shifts": "The blank only adds HfO₂ to HfO₂, which should shift nothing, yet its vacuum step lies 0.26 ± 0.05 V from that of the stack with no layer, for an unknown cause. So the zero of these shifts is unsure by about that much, and those from the blank were mostly more negative than the measured ones. This layer's mean shift is negative from the blank and positive from the stack with no layer, so the calculation doesn't show which way it moves a threshold.", "threshold_shift_of_all_cells_V": {"mean": -0.193, "standard_error": 0.067, "cells": 126, "mean_from_the_stack_with_no_layer": 0.059}, "r2SCAN": {"vacuum_step_hafnia_less_silica_eV": -2.625, "slab_gap_eV": 2.481, "highest_filled_state_shares": {"O": 0.95, "Si": 0.01, "Hf": 0.0, "Ho": 0.0, "In": 0.04}, "lowest_empty_state_shares": {"O": 0.53, "Si": 0.02, "Hf": 0.05, "Ho": 0.01, "In": 0.39}, "threshold_shift_V": 0.929, "largest_force_left_eV_per_angstrom": 0.098, "dopants": {"Ho": {"effective_coordination_number": 5.04, "oxygen_bond_angstrom": 2.242, "share_of_its_oxygens_on_Si": 0.56, "share_of_its_oxygens_on_Hf": 0.22}, "In": {"effective_coordination_number": 4.16, "oxygen_bond_angstrom": 2.1, "share_of_its_oxygens_on_Si": 0.59, "share_of_its_oxygens_on_Hf": 0.24}}, "Si_O_Si_bridges": 40, "oxygens_on_one_Si": 16, "O_O_bonds": 0}, "structure_from_the_learned_potentials": {"cell_angstrom": [10.5, 10.5, 29.0], "elements": "O O O O O Si Si O O O O O O O Si O O Si O O O Si Si Si Si O O Si O O O Si O Si O O O O O O O Si O O O Si O Si O O Si Si O O Si O Si O O Si Si O O O Si O Si O O Si O Si O O O O Hf Hf O Hf Hf O O O O O O O O Hf O O Hf Hf O Hf O Hf Hf O O O Hf O Hf Hf O Hf O Hf O O O O Hf O Hf Hf O Hf O Hf O Hf O O O O O O O O O O O O O O O Hf Hf Hf O O Ho O In In In In O O O In O O O In O O Ho O O O", "tags": "00010000110000011110000101110100111110010010011010111110110100111001111021121221221111122221212221111121122211212212122211121112221211222121211211111111111111111111", "positions_angstrom": [[8.595, 2.858, 5.158], [7.49, 2.323, 7.468], [4.572, 2.184, 7.752], [6.343, 9.621, 16.302], [8.938, 7.068, 8.409], [7.246, 3.088, 6.059], [4.482, 1.883, 6.163], [7.182, 4.684, 6.341], [9.441, 0.996, 13.012], [2.499, 1.107, 9.135], [0.291, 10.341, 7.822], [3.583, 8.041, 5.706], [9.866, 8.601, 6.116], [5.073, 6.066, 6.27], [10.054, 2.414, 5.76], [1.489, 5.305, 13.843], [3.547, 7.156, 11.135], [4.103, 1.567, 9.213], [5.549, 9.39, 13.552], [5.875, 2.416, 5.479], [7.478, 7.368, 6.308], [3.532, 6.531, 6.31], [8.811, 2.454, 8.39], [2.221, 1.65, 15.02], [6.568, 6.095, 6.844], [8.99, 3.675, 9.416], [2.074, 9.032, 10.216], [5.295, 5.103, 13.209], [2.935, 6.519, 7.831], [3.654, 4.733, 9.464], [10.207, 0.818, 5.422], [3.209, 9.513, 6.294], [5.492, 6.655, 13.445], [2.02, 7.827, 15.862], [7.597, 10.459, 11.496], [6.948, 1.406, 13.67], [8.987, 1.136, 9.278], [2.65, 5.409, 5.496], [6.499, 6.269, 8.466], [4.502, 2.534, 10.428], [4.184, 0.282, 5.918], [2.167, 3.931, 6.037], [1.467, 6.202, 9.823], [8.343, 9.506, 7.935], [10.048, 2.59, 7.37], [7.705, 6.679, 9.495], [5.222, 4.71, 11.644], [9.527, 10.202, 8.832], [7.811, 5.491, 10.58], [0.786, 3.398, 5.334], [4.001, 4.028, 10.836], [2.398, 4.144, 13.331], [9.66, 9.364, 10.215], [4.497, 0.009, 9.71], [1.975, 7.462, 10.818], [2.064, 4.099, 7.672], [2.944, 10.016, 9.304], [2.659, 4.05, 11.722], [1.741, 9.798, 5.698], [8.634, 4.102, 10.963], [8.673, 8.107, 7.14], [3.147, 9.31, 7.896], [7.753, 7.974, 18.037], [8.972, 8.357, 12.598], [8.393, 9.036, 11.258], [3.262, 2.797, 5.632], [2.335, 5.307, 8.742], [9.059, 5.986, 14.923], [7.871, 2.746, 11.564], [8.019, 1.309, 12.367], [10.42, 7.896, 18.196], [0.245, 10.005, 6.232], [3.936, 2.702, 23.775], [4.74, 2.713, 20.109], [2.052, 9.034, 17.004], [1.494, 2.702, 23.836], [8.897, 0.958, 19.649], [2.643, 4.451, 23.41], [9.144, 7.951, 21.822], [1.09, 9.864, 18.468], [0.055, 6.2, 22.312], [9.184, 9.706, 23.772], [5.124, 6.214, 20.153], [2.177, 4.087, 18.768], [2.634, 6.41, 19.634], [7.66, 2.729, 19.745], [5.117, 7.962, 18.181], [9.184, 2.706, 23.774], [6.742, 2.703, 23.829], [2.642, 0.951, 23.409], [6.423, 0.954, 22.011], [9.127, 9.778, 15.372], [7.889, 4.453, 23.403], [3.857, 4.58, 19.698], [1.494, 9.7, 23.835], [0.057, 2.703, 22.306], [9.146, 0.959, 21.818], [0.863, 2.65, 18.084], [3.842, 0.826, 19.726], [9.751, 4.587, 11.981], [10.222, 4.44, 18.057], [7.82, 9.703, 19.861], [2.643, 7.95, 23.412], [5.131, 0.953, 18.221], [1.066, 5.948, 18.452], [5.305, 6.204, 22.302], [6.419, 4.454, 22.012], [7.89, 7.952, 23.404], [6.77, 2.64, 16.128], [6.354, 2.677, 18.174], [3.896, 0.954, 21.824], [2.614, 9.505, 19.755], [6.743, 6.204, 23.827], [3.936, 9.706, 23.781], [8.99, 7.946, 19.7], [3.894, 7.957, 21.825], [3.886, 7.962, 19.749], [7.892, 0.954, 23.401], [1.171, 0.952, 22.02], [0.058, 9.701, 22.305], [10.305, 6.144, 20.159], [8.896, 4.434, 19.633], [2.167, 1.243, 18.785], [5.305, 2.703, 22.303], [7.632, 4.513, 17.838], [1.404, 2.352, 16.275], [10.228, 0.875, 18.107], [1.169, 4.454, 22.024], [1.496, 6.201, 23.842], [3.939, 6.204, 23.778], [10.325, 9.7, 20.156], [6.744, 9.704, 23.83], [3.368, 7.815, 15.029], [5.128, 9.7, 20.157], [9.14, 4.459, 21.819], [3.892, 4.457, 21.822], [9.184, 6.202, 23.783], [10.237, 2.698, 20.086], [1.171, 7.947, 22.023], [6.413, 9.704, 18.317], [5.305, 9.704, 22.306], [6.401, 6.25, 18.273], [5.138, 4.477, 18.171], [6.421, 7.954, 22.013], [9.155, 7.812, 16.148], [3.992, 4.344, 13.924], [5.327, 2.474, 14.475], [4.797, 8.251, 12.183], [7.619, 0.596, 15.514], [10.296, 6.22, 13.121], [7.626, 0.918, 17.946], [7.801, 6.184, 19.808], [2.019, 2.649, 13.755], [7.582, 4.747, 15.605], [1.01, 7.633, 12.088], [7.378, 8.012, 10.419], [6.482, 6.48, 16.239], [5.374, 8.083, 15.181], [1.833, 6.458, 16.767], [6.466, 4.219, 13.924], [0.088, 9.739, 13.595], [0.61, 7.959, 15.022], [3.811, 1.643, 15.424], [1.664, 0.224, 14.612]]}, "structure_after_r2SCAN": {"cell_angstrom": [10.5, 10.5, 29.0], "elements": "O O O O O Si Si O O O O O O O Si O O Si O O O Si Si Si Si O O Si O O O Si O Si O O O O O O O Si O O O Si O Si O O Si Si O O Si O Si O O Si Si O O O Si O Si O O Si O Si O O O O Hf Hf O Hf Hf O O O O O O O O Hf O O Hf Hf O Hf O Hf Hf O O O Hf O Hf Hf O Hf O Hf O O O O Hf O Hf Hf O Hf O Hf O Hf O O O O O O O O O O O O O O O Hf Hf Hf O O Ho O In In In In O O O In O O O In O O Ho O O O", "tags": "00010000110000011110000101110100111110010010011010111110110100111001111021121221221111122221212221111121122211212212122211121112221211222121211211111111111111111111", "positions_angstrom": [[8.595, 2.858, 5.158], [7.49, 2.323, 7.468], [4.572, 2.184, 7.752], [6.821, 9.298, 16.052], [8.938, 7.068, 8.409], [7.246, 3.088, 6.059], [4.482, 1.883, 6.163], [7.182, 4.684, 6.341], [9.633, 0.843, 12.797], [2.541, 1.086, 9.173], [0.291, 10.341, 7.822], [3.583, 8.041, 5.706], [9.866, 8.601, 6.116], [5.073, 6.066, 6.27], [10.054, 2.414, 5.76], [1.695, 5.065, 13.917], [3.73, 7.167, 11.045], [4.145, 1.538, 9.198], [5.855, 9.255, 13.353], [5.875, 2.416, 5.479], [7.478, 7.368, 6.308], [3.532, 6.531, 6.31], [8.811, 2.454, 8.39], [2.56, 1.389, 14.762], [6.568, 6.095, 6.844], [9.002, 3.718, 9.351], [2.139, 9.021, 10.243], [5.573, 5.002, 13.041], [2.935, 6.519, 7.831], [3.709, 4.721, 9.38], [10.207, 0.818, 5.422], [3.209, 9.513, 6.294], [5.843, 6.548, 13.214], [2.283, 7.65, 15.595], [7.655, 10.444, 11.344], [7.168, 1.298, 13.517], [9.013, 1.144, 9.293], [2.65, 5.409, 5.496], [6.499, 6.269, 8.466], [4.566, 2.503, 10.402], [4.184, 0.282, 5.918], [2.167, 3.931, 6.037], [1.534, 6.192, 9.865], [8.343, 9.506, 7.935], [10.048, 2.59, 7.37], [7.721, 6.655, 9.48], [5.405, 4.654, 11.478], [9.527, 10.202, 8.832], [7.921, 5.517, 10.602], [0.786, 3.398, 5.334], [4.12, 4.026, 10.733], [2.681, 4.03, 13.288], [9.694, 9.301, 10.169], [4.562, -0.02, 9.67], [2.15, 7.447, 10.812], [2.064, 4.099, 7.672], [2.993, 10.001, 9.311], [2.823, 4.126, 11.676], [1.741, 9.798, 5.698], [8.75, 4.105, 10.916], [8.673, 8.107, 7.14], [3.147, 9.31, 7.896], [8.065, 7.704, 17.818], [9.034, 8.345, 12.542], [8.442, 9.012, 11.223], [3.262, 2.797, 5.632], [2.335, 5.307, 8.742], [9.315, 5.863, 14.798], [8.032, 2.723, 11.498], [8.206, 1.248, 12.204], [10.719, 7.671, 17.926], [0.245, 10.005, 6.232], [4.265, 2.44, 23.517], [5.073, 2.449, 19.845], [2.31, 8.897, 16.691], [1.824, 2.44, 23.578], [9.213, 0.724, 19.402], [2.973, 4.189, 23.152], [9.473, 7.689, 21.563], [1.395, 9.636, 18.214], [0.385, 5.938, 22.053], [9.514, 9.444, 23.513], [5.448, 5.96, 19.895], [2.51, 3.844, 18.469], [2.961, 6.147, 19.366], [7.988, 2.493, 19.524], [5.429, 7.734, 17.927], [9.513, 2.443, 23.516], [7.072, 2.441, 23.57], [2.972, 0.689, 23.151], [6.753, 0.692, 21.752], [9.557, 9.712, 15.208], [8.219, 4.191, 23.144], [4.167, 4.323, 19.432], [1.824, 9.437, 23.576], [0.386, 2.441, 22.047], [9.476, 0.697, 21.56], [1.185, 2.401, 17.823], [4.165, 0.561, 19.462], [9.923, 4.537, 11.891], [10.546, 4.186, 17.792], [8.15, 9.455, 19.607], [2.972, 7.688, 23.153], [5.442, 0.678, 17.958], [1.388, 5.701, 18.174], [5.634, 5.941, 22.043], [6.749, 4.192, 21.754], [8.22, 7.69, 23.145], [7.035, 2.46, 15.935], [6.661, 2.427, 17.958], [4.225, 0.692, 21.566], [2.948, 9.241, 19.453], [7.073, 5.942, 23.569], [4.266, 9.444, 23.523], [9.324, 7.688, 19.448], [4.224, 7.695, 21.566], [4.207, 7.702, 19.49], [8.222, 0.692, 23.143], [1.501, 0.69, 21.762], [0.388, 9.439, 22.046], [10.648, 5.898, 19.897], [9.224, 4.192, 19.376], [2.471, 1.012, 18.585], [5.635, 2.441, 22.044], [7.951, 4.279, 17.631], [1.71, 2.032, 16.027], [10.533, 0.641, 17.87], [1.499, 4.192, 21.766], [1.826, 5.938, 23.584], [4.268, 5.941, 23.52], [10.656, 9.44, 19.915], [7.073, 9.442, 23.571], [3.635, 7.613, 14.771], [5.458, 9.438, 19.913], [9.47, 4.197, 21.561], [4.222, 4.195, 21.563], [9.514, 5.94, 23.525], [10.572, 2.451, 19.843], [1.501, 7.685, 21.764], [6.749, 9.455, 18.067], [5.634, 9.442, 22.048], [6.711, 6.003, 18.038], [5.445, 4.223, 17.928], [6.75, 7.692, 21.754], [9.361, 7.728, 15.916], [4.28, 4.276, 13.819], [5.576, 2.375, 14.306], [5.296, 8.138, 11.832], [7.929, 0.382, 15.209], [10.607, 6.053, 13.099], [7.932, 0.693, 17.727], [8.132, 5.933, 19.589], [2.422, 2.477, 13.566], [7.881, 4.554, 15.401], [1.176, 7.572, 12.092], [7.321, 7.991, 10.438], [6.711, 6.231, 16.026], [5.64, 7.9, 14.919], [2.171, 6.307, 16.548], [6.739, 4.087, 13.721], [0.339, 9.57, 13.344], [0.836, 7.761, 14.812], [4.134, 1.378, 15.214], [1.996, 0.008, 14.25]]}, "notes_on_the_results": {"known_limit": "Where our DFT code holds a lanthanide's 4f shell in the core, it uses pslibrary's PAW files with an added f projector. That projector was set by agreement with VASP, so a repeat in VASP isn't wholly independent. "}, "run_times": ["melt and quench of 2 cells with the learned potential PET-MAD, 64 runs (164 atoms): 1,989 to 6,169 s each on 4 vCPUs (AMD EPYC, Intel Xeon).", "r²SCAN relaxation in our DFT code, 128 runs (164 atoms): 141 to 1,187 s each on 16 vCPUs (AMD EPYC, Intel Xeon).", "HSE06 single point in our DFT code, 4 runs (164 atoms): 423 to 1,317 s each on 16 vCPUs (AMD EPYC, Intel Xeon)."]}